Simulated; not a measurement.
{"formula": "CoZnAs", "space_group": "P4/nmm", "property": "altermagnetism and spin splitting", "method": {"name": "r²SCAN", "program": "dft", "known_error": "Its classing of a given order agreed with a second analysis for all 137 antiferromagnets in our tests, so it is as sure as the calculated order and structure."}, "notes": ["The remaining notes are on the crystal's structure and ground state.", "r²SCAN puts the magnetic metals Cr, Fe and Co too low in energy beside many of their compounds, so one that has been made can seem unstable, most of all where that element is among its competing phases.", "r²SCAN can give a metal moments that are too large, or that the real one lacks, and can choose the wrong order."], "caution": "The crystal's structure or ground state is in some doubt; see the notes after the results.", "structure": {"origin_choice": 2, "cell": {"a": 3.925, "c": 5.496}, "sites": [["Co", "2a", 0.75, 0.25, 0], ["Zn", "2c", 0.25, 0.25, 0.296], ["As", "2c", 0.25, 0.25, 0.7468]], "relaxed_in": "r²SCAN", "starting_structure": "a calculated one, made by putting other elements into a structure from the Materials Project or the Crystallography Open Database and relaxing it with the learned potential PET-OMat"}, "values": {"is_altermagnet": false, "largest_spin_moment_within_a_sphere_μB": 0.9}, "ground_state": {"method": "r²SCAN", "program": "dft", "energy_above_hull_meV_per_atom": 33, "magnetic_order": "antiferromagnetic", "kind_of_order_is_decided_in_this_method": false}, "notes_on_the_results": {"notes": ["In the calculated order, spins are parallel out to 3.93 Å, and opposed in all of the Co–Co pairs at 5.50 Å and in none at 5.55 Å. The real crystal's pattern can be another.", "It isn't an altermagnet, since a translation takes one spin's atoms to the other's, which makes the two spins' bands the same at every k-point. None of the orders that were searched is one.", "The remaining notes are on the crystal's structure and ground state.", "The magnetic order is undecided, since the lowest states are too close to rank with confidence."]}}